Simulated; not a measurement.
{"reaction": "[Cu(H₂O)₄]⁺ + C₂O₄²⁻ ⇌ [Cu(C₂O₄)(H₂O)]⁻ + 3 H₂O", "what": "Binding of C₂O₄²⁻, to give Cu(I) with 1 × oxalate, at a net charge of −1", "ligand": {"name": "oxalate", "as_a_neutral_molecule": "C₂H₂O₄", "SMILES_without_its_movable_protons,_and_with_its_donors_numbered": "[O-:1]C(=[O:2])C([O-:3])=[O:4]"}, "about": "An equilibrium in water at 25 °C and infinite dilution, of the sort that decides what wet etches, cleans and polishes dissolve and keep in solution. A complex here has one central atom, and is given in its lowest form found, with whatever number of bound waters that has. Ions and ligands are crossed to fill series, so many of these species would really precipitate, polymerise or react further, or form too slowly to be seen, and none of that is considered.", "series": ["Binding of C₂O₄²⁻, to give M(I) with 1 × oxalate, at a net charge of −1", "Binding of L, with a charge of −2, to give Cu(I) with 1 × L, at a net charge of −1", "Binding of C₂O₄²⁻, to give Cu(I) with n × oxalate, at a net charge of +1 − 2n"], "method": {"solvent": "There are two models of the water, both inside a continuum. The fuller one gives each solute 12 explicit outer waters, beyond any that are bound to its centre. The other has no outer waters. The continuum has no hydrogen bonds, and hydrates small or highly charged ions too weakly, so without outer waters a reaction that neutralises charge is often too favourable by many powers of ten.", "structures": "The learned potential OrbMol-v2, with a cheap continuum and corrections from DFT, searched the number of bound waters, the donors, the protons' places, the shape and the conformation. The lowest forms were then relaxed in B3LYP-D4 by PySCF, in C-PCM water with SMD's radii, with def2-SVP on H to F, def2-TZVP on heavier atoms (less the main groups' f functions), and diffuse functions on N, chalcogens and halogens. They were ranked by their free energy in ωB97M-V, the main method, less 8 kJ/mol for each bound water, which is our estimate of its gain from outer waters. The lowest was given outer waters, as were any close second and any likely form with one or two more bound waters, which may last only among outer ones. The lowest of those was then taken, by that method and the potential's vibrations, or by DFT's own where those were in doubt. It's used in every method. The model with no outer waters uses the form from which that cluster was begun, which needn't be its own lowest. Except under its clusters, a species is described below as it is with no outer waters.", "outer_waters": "The learned potential searched about 250 arrangements of the outer waters on that form, and B3LYP-D4 relaxed the whole of the likeliest cluster in which the solute keeps its protons and ligands. Its vibrations are from one-sided differences of DFT's forces, less the potential's estimate of their anharmonic error. A solute X has the chemical potential of X(H₂O)₁₂, less that of (H₂O)₁₂ at a twelfth of the liquid's concentration. One minimum so stands for the liquid's many arrangements. Bound waters may come off as it relaxes, which leaves more than 12 outer ones, and those further ones are subtracted at water's own chemical potential. The solute's conformation isn't searched again among the waters, so it may keep an inner hydrogen bond that they would really open. A free ligand, or an ion with only water's ligands, usually has the mean of two or three independent searches. Any CCSD(T) value with outer waters is ωB97M-V's, plus what CCSD(T) changes in the reaction without them, in which each proton is for this counted as H₃O⁺ less H₂O. There is none if a species has another form among the waters.", "free_energies": "All methods share the terms for nuclear motion: a rigid rotor with B3LYP-D4's unscaled harmonic vibrations, from differences of its forces, with Grimme's free-rotor entropy for modes under about 100 cm⁻¹. Small imaginary wavenumbers, which waters' nearly free turns often give, count as real. The terms include the spin's multiplicity and the symmetry number, which for a complex and its clusters is that of its donors on the nearest ideal polyhedron, halved if it's chiral and its ligand isn't. A linear complex has the whole molecule's, if that is larger. Other forms, conformers and orbital degeneracy aren't counted. Solutes are at 1 mol/L, and water is the pure liquid.", "energies": "Final energies are single points by PySCF, in the def2-TZVPD basis with density fitting, in SMD's continuum of water at 25 °C, with SMD18's radii for Br and I and at least 2 Å for each metal. Elements past Kr have def2's scalar-relativistic core potentials, and there is no other relativity, no spin–orbit coupling and no counterpoise correction. The second continuum is C-PCM, with 1.2 times the van der Waals radii (1.32 Å for H, and at least 2.4 Å for metals) and no surface tensions. The values in a vacuum are on the same structures. There most ions with two or more negative charges don't bind their last electrons, which only the basis holds in. CCSD(T) is a composite estimate of its basis limit in a vacuum, with ωB97M-V's solvation energy added: Hartree–Fock in quadruple zeta, MP2's correlation extrapolated from triple and quadruple zeta (both by PySCF), and Psi4's DLPNO-CCSD(T) less its local MP2 in triple zeta, with its normal cut-offs, but for a tight one on pairs and looser ones on triples. The bases are jun-cc-pV(n+d)Z for H, B to F and Al to Cl, cc-pwCVnZ for the d block, and aug-cc-pwCVnZ less its highest diffuse shell for the heavier p block, with core potentials from Cu on. The d block's outer cores and the heavier p block's d shells are correlated, and other cores are frozen. On 14 small reactions of ours, the local approximation was 0.014 eV (0.6% of their mean size) from canonical CCSD(T) on average, and at most 0.04 eV (3%), and bound every complex a little too weakly.", "water": "With outer waters, a water molecule's chemical potential is the step from (H₂O)₁₂ to (H₂O)₁₃, by the means of about 16 searches of each. Without them, it's that of one molecule in the continuum, at 55.34 mol/L.", "properties": "Charges, spins and Wiberg's bond orders are of ωB97M-V's orbitals in SMD, in intrinsic atomic orbitals that are built on the free atoms' Hartree–Fock orbitals. The frontier levels are that calculation's too, where the lowest empty one is often a diffuse state, and the dipole is about the centre of mass.", "tests": "Of 464 species that were searched again with twice the starts, 13 came out over 14 kJ/mol lower with outer waters, which is 2.5 powers of ten in a constant, and 13 as much higher. The largest fall was 25 kJ/mol. Of 925 searches of outer waters on ions that had several, 1 ended over 25 kJ/mol above their middle one, or the lower of two. Such a stray is left out, but wouldn't be noticed in a complex with a ligand, which nearly always has only one. In 189 reactions with no outer waters, ωB97M-V/def2-QZVPPD was 2.9 kJ/mol from the main method on average (4.2% of their free energies' mean size). In 189 reactions with no outer waters, ωB97M-V by Psi4 was 0.9 kJ/mol from the main method on average (1.3% of their free energies' mean size).", "runs": "The runs below include those on rival forms, whose warnings needn't apply to the forms that are used."}, "results": [{"model": "with 12 outer waters", "equation": "[Cu(H₂O)₄]⁺ + C₂O₄²⁻ ⇌ [Cu(C₂O₄)(H₂O)]⁻ + 3 H₂O", "known_error": "Against 553 binding constants that were measured, or follow from measured constants, ωB97M-V's values with 12 outer waters were 2.5 powers of ten off on average (50% of their mean size), with a mean error of +1.8. The other methods' average misses were: PBE0-D3(BJ) 3.3, r²SCAN-D4 2.9, CCSD(T) 2.5 (on 131). Between like-charged cases that differ only in the ion or the ligand, the 2741 changes were off by 67% of their measured mean size, and 92% of the 1754 of a power of ten or more had the right sign. Within one oxidation state, the 2708 changes were off by 67% of their measured mean size, and 92% of the 1736 of a power of ten or more had the right sign. The check of ωB97M-V, whose marks were 2 powers of ten, 50% and 85%, was missed. For the 172 with a ligand that we class, like this one, as binding by two donors, the mean error was +2.3, with a standard deviation of 1.8. For the 7 with this case's charges, the mean error was +0.3, with a standard deviation of 2.8. For the 5 with this ion, the mean error was −1.1, with a standard deviation of 1.3. For the 9 with this ligand, the mean error was +1.9, with a standard deviation of 1.5.", "scatter": "Independent searches of one solute's outer waters scatter by about 6 kJ/mol, which here is a standard deviation of about 1.4 in the value.", "log₁₀ K of binding": {"ωB97M-V": 2.7, "PBE0-D3(BJ)": 3.9, "r²SCAN-D4": 3.8, "CCSD(T)": 5.7}, "agreement": "The 4 methods agree in sign, and span 3.0, or 111% of ωB97M-V's value. They share the structures and the model of the water, whose errors aren't in that spread."}, {"model": "with no outer waters", "equation": "[Cu(H₂O)₄]⁺ + C₂O₄²⁻ ⇌ [Cu(C₂O₄)(H₂O)]⁻ + 3 H₂O", "known_error": "Against 553 binding constants that were measured, or follow from measured constants, ωB97M-V's values with no outer waters were 9.3 powers of ten off on average (185% of their mean size), with a mean error of +9.3. The other methods' average misses were: PBE0-D3(BJ) 10.0, r²SCAN-D4 10.1, LC-ωPBE-D3(BJ) 10.4, CCSD(T) 9.1 (on 188). Between like-charged cases that differ only in the ion or the ligand, the 2741 changes were off by 121% of their measured mean size, and 93% of the 1754 of a power of ten or more had the right sign. Within one oxidation state, the 2708 changes were off by 120% of their measured mean size, and 93% of the 1736 of a power of ten or more had the right sign. The check of ωB97M-V, whose marks were 2 powers of ten, 50% and 85%, was missed. For the 172 with a ligand that we class, like this one, as binding by two donors, the mean error was +9.8, with a standard deviation of 4.6. For the 7 with this case's charges, the mean error was +9.1, with a standard deviation of 3.3. For the 5 with this ion, the mean error was +1.9, with a standard deviation of 2.8. For the 9 with this ligand, the mean error was +8.8, with a standard deviation of 1.9.", "log₁₀ K of binding": {"ωB97M-V": 10.6, "PBE0-D3(BJ)": 10.5, "r²SCAN-D4": 11.5, "LC-ωPBE-D3(BJ)": 11.7, "CCSD(T)": 13.5}, "agreement": "The 5 methods agree in sign, and span 3.0, or 28% of ωB97M-V's value. They share the structures and the model of the water, whose errors aren't in that spread.", "in_another_continuum": {"ωB97M-V in C-PCM": 13.0}}], "free_energy's_parts_kJ_per_mol": {"ωB97M-V energy in a vacuum": -777.0, "ωB97M-V SMD solvation": 746.2, "B3LYP-D4 nuclear motion, with spin and symmetry": -29.5, "total with no outer waters": -60.4, "ωB97M-V change to the model with outer waters": 44.8, "total with 12 outer waters": -15.6}, "species": [{"species": "[Cu(H₂O)₄]⁺", "spin": "singlet", "coordination_number": 4, "shape": "tetrahedral", "bonds_to_the_centre": [{"donor": "H₂O", "B3LYP-D4_lengths_Å": [2.13, 2.135, 2.158, 2.171], "ωB97M-V_bond_orders": [0.12, 0.11, 0.1, 0.1]}], "ωB97M-V_charges_e": {"Cu": 0.76, "H₂O, on average": 0.06}, "most_positive_proton": {"on": "O", "ωB97M-V_charge_e": 0.43, "B3LYP-D4_bond_length_Å": 0.97}, "ωB97M-V_levels_eV": {"highest filled": -8.526, "lowest empty": 0.333}, "ωB97M-V_dipole_D": 4.19, "ωB97M-V_SMD_solvation_energy_kJ_per_mol": -285.2, "CCSD_T1_diagnostic": 0.0129, "B3LYP-D4_zero_point_energy_kJ_per_mol": 247.7, "symmetry_number": 12, "searched": {"relaxations by the learned potential": 264, "constitutions ranked by DFT": 9, "forms that DFT began to relax": 6}, "other_forms": [{"form": "[Cu(H₂O)₃]⁺", "spin": "singlet", "shape": "T-shaped", "donors": {"H₂O": 3}, "free_energy_above_it_with_no_outer_waters_kJ_per_mol": {"ωB97M-V": -3.2, "PBE0-D3(BJ)": -3.8, "r²SCAN-D4": -4.4, "LC-ωPBE-D3(BJ)": -6.5}}, {"form": "[Cu(H₂O)₂]⁺", "spin": "singlet", "shape": "linear", "donors": {"H₂O": 2}, "free_energy_above_it_with_no_outer_waters_kJ_per_mol": {"ωB97M-V": -0.9, "PBE0-D3(BJ)": -2.3, "r²SCAN-D4": 0.8, "LC-ωPBE-D3(BJ)": -6.2}}], "forms_compared_with_outer_waters": {"about": "Each is from its own search, and as DFT left it. Their free energies are by ωB97M-V and the learned potential's vibrations, and are unsure by about 10 kJ/mol. ", "forms": [{"form": "[Cu(H₂O)₄]⁺", "spin": "singlet", "shape": "tetrahedral", "donors": {"H₂O": 4}, "free_energy_kJ_per_mol": 0}, {"form": "[Cu(H₂O)₃]⁺", "spin": "singlet", "shape": "trigonal planar", "donors": {"H₂O": 3}, "free_energy_kJ_per_mol": 6}]}, "its_clusters_with_outer_waters": [{"hydrogen_bonds_given_to_the_outer_waters": 8, "hydrogen_bonds_taken_from_them": 4, "ωB97M-V_charge_on_them_e": 0.31, "B3LYP-D4_bonds_to_the_centre_Å": {"H₂O": [2.062, 2.175, 2.176, 2.201]}, "ωB97M-V_chemical_potential_less_that_with_no_outer_waters_kJ_per_mol": -1.8}, {"hydrogen_bonds_given_to_the_outer_waters": 8, "hydrogen_bonds_taken_from_them": 4, "ωB97M-V_charge_on_them_e": 0.32, "B3LYP-D4_bonds_to_the_centre_Å": {"H₂O": [2.064, 2.183, 2.183, 2.208]}, "ωB97M-V_chemical_potential_less_that_with_no_outer_waters_kJ_per_mol": -3.8}]}, {"species": "C₂O₄²⁻", "spin": "singlet", "ωB97M-V_most_negative_donor's_charge_e": -0.78, "ωB97M-V_levels_eV": {"highest filled": -8.676, "lowest empty": 1.176}, "ωB97M-V_dipole_D": 0.0, "ωB97M-V_SMD_solvation_energy_kJ_per_mol": -932.7, "CCSD_T1_diagnostic": 0.0196, "B3LYP-D4_zero_point_energy_kJ_per_mol": 61.3, "symmetry_number": 4, "searched": {"relaxations by the learned potential": 176, "constitutions ranked by DFT": 1, "forms that DFT began to relax": 2}, "its_clusters_with_outer_waters": [{"hydrogen_bonds_given_to_the_outer_waters": 0, "hydrogen_bonds_taken_from_them": 8, "ωB97M-V_charge_on_them_e": -0.58, "ωB97M-V_chemical_potential_less_that_with_no_outer_waters_kJ_per_mol": -24.8}, {"hydrogen_bonds_given_to_the_outer_waters": 0, "hydrogen_bonds_taken_from_them": 8, "ωB97M-V_charge_on_them_e": -0.53, "ωB97M-V_chemical_potential_less_that_with_no_outer_waters_kJ_per_mol": -19.6}, {"hydrogen_bonds_given_to_the_outer_waters": 0, "hydrogen_bonds_taken_from_them": 8, "ωB97M-V_charge_on_them_e": -0.59, "ωB97M-V_chemical_potential_less_that_with_no_outer_waters_kJ_per_mol": -25.5}]}, {"species": "[Cu(C₂O₄)(H₂O)]⁻", "spin": "singlet", "coordination_number": 3, "shape": "distorted T-shaped", "opposite_each_other": ["H₂O and carboxyl O of C₂O₄"], "bonds_to_the_centre": [{"donor": "carboxyl O of C₂O₄", "B3LYP-D4_lengths_Å": [1.97, 2.195], "ωB97M-V_bond_orders": [0.18, 0.08]}, {"donor": "H₂O", "B3LYP-D4_lengths_Å": [1.962], "ωB97M-V_bond_orders": [0.17]}], "ωB97M-V_charges_e": {"Cu": 0.74, "C₂O₄": -1.83, "H₂O": 0.1}, "most_positive_proton": {"on": "O", "ωB97M-V_charge_e": 0.442, "B3LYP-D4_bond_length_Å": 0.972}, "ωB97M-V_levels_eV": {"highest filled": -8.289, "lowest empty": 0.639}, "ωB97M-V_dipole_D": 19.88, "ωB97M-V_SMD_solvation_energy_kJ_per_mol": -379.4, "CCSD_T1_diagnostic": 0.0202, "B3LYP-D4_zero_point_energy_kJ_per_mol": 130.4, "symmetry_number": 1, "searched": {"relaxations by the learned potential": 660, "constitutions ranked by DFT": 46, "forms that DFT began to relax": 12}, "other_forms": [{"form": "[Cu(C₂O₄)(H₂O)₂]⁻", "spin": "singlet", "shape": "tetrahedral", "donors": {"carboxyl O of C₂O₄": 2, "H₂O": 2}, "free_energy_above_it_with_no_outer_waters_kJ_per_mol": {"ωB97M-V": 14.0, "PBE0-D3(BJ)": 15.4, "r²SCAN-D4": 12.4, "LC-ωPBE-D3(BJ)": 17.3}}, {"form": "[Cu(C₂O₄)(H₂O)₂]⁻", "spin": "singlet", "shape": "T-shaped", "donors": {"carboxyl O of C₂O₄": 1, "H₂O": 2}, "free_energy_above_it_with_no_outer_waters_kJ_per_mol": {"ωB97M-V": 24.4, "PBE0-D3(BJ)": 20.0, "r²SCAN-D4": 17.6, "LC-ωPBE-D3(BJ)": 26.3}}], "B3LYP-D4_atoms_Å": "Cu 0.000 0.000 0.000; O -1.586 0.418 -1.090; C -1.378 1.006 -2.206; O -2.266 1.323 -3.014; C 0.125 1.338 -2.554; O 0.355 1.915 -3.635; O 0.986 0.988 -1.695; O 1.081 -0.735 1.463; H 0.613 -0.895 2.299; H 1.862 -0.207 1.697", "forms_compared_with_outer_waters": {"about": "Each is from its own search, and as DFT left it. Their free energies are by ωB97M-V and the learned potential's vibrations, and are unsure by about 10 kJ/mol. ", "forms": [{"form": "[Cu(C₂O₄)(H₂O)]⁻", "spin": "singlet", "shape": "T-shaped", "donors": {"carboxyl O of C₂O₄": 2, "H₂O": 1}, "free_energy_kJ_per_mol": 0}, {"form": "[Cu(C₂O₄)(H₂O)₂]⁻", "spin": "singlet", "shape": "seesaw", "donors": {"carboxyl O of C₂O₄": 2, "H₂O": 2}, "free_energy_kJ_per_mol": 6}]}, "its_clusters_with_outer_waters": [{"hydrogen_bonds_given_to_the_outer_waters": 2, "hydrogen_bonds_taken_from_them": 7, "ωB97M-V_charge_on_them_e": -0.2, "B3LYP-D4_bonds_to_the_centre_Å": {"carboxyl O of C₂O₄": [1.956, 2.272], "H₂O": [1.93]}, "ωB97M-V_chemical_potential_less_that_with_no_outer_waters_kJ_per_mol": -8.5}], "the_first_cluster's_B3LYP-D4_atoms_Å": "Cu 0.000 0.000 0.000; O -1.549 -0.114 -1.189; C -1.419 0.186 -2.425; O -2.344 0.217 -3.249; C 0.030 0.561 -2.891; O 0.183 0.979 -4.059; O 0.941 0.425 -2.024; O 1.083 0.112 1.593; H 0.566 0.539 2.339; H 1.903 0.667 1.439; O 2.788 1.716 -4.687; H 3.263 1.130 -4.058; H 1.843 1.488 -4.518; O 1.831 -2.495 2.291; H 2.309 -2.426 3.131; H 1.581 -1.569 2.073; O -4.520 1.830 -2.335; H -4.201 2.629 -2.820; H -3.901 1.132 -2.635; O 1.998 2.864 -1.012; H 2.473 3.308 -1.755; H 1.601 2.067 -1.417; O 3.180 4.008 -3.240; H 4.139 4.134 -3.175; H 3.065 3.217 -3.829; O -3.002 1.308 2.738; H -3.136 1.554 1.789; H -3.515 1.955 3.244; O 3.205 1.626 1.059; H 2.868 2.128 0.268; H 3.940 1.088 0.726; O -0.387 1.195 3.522; H -1.332 1.275 3.227; H -0.105 2.103 3.712; O -1.565 2.704 -5.311; H -0.992 2.047 -4.849; H -0.947 3.330 -5.718; O -3.099 1.883 0.073; H -3.758 1.978 -0.653; H -2.514 1.178 -0.271; O 3.623 0.073 -2.544; H 4.091 0.616 -1.891; H 2.668 0.183 -2.318; O -3.419 3.968 -3.721; H -4.035 4.391 -4.338; H -2.744 3.530 -4.297"}], "run_times": ["a search by a learned potential (OrbMol-v2, with a cheap continuum), with single points by B3LYP-D4 in C-PCM water in PySCF, 3 runs (3 to 16 atoms): 18 to 95 s each on 8 vCPUs (AMD EPYC).", "relaxation of the likeliest forms by B3LYP-D4 in C-PCM water, in PySCF, 3 runs (3 to 13 atoms): 17 to 305 s each on 4 vCPUs (AMD EPYC).", "a search by a learned potential (OrbMol-v2, with a cheap continuum), with single points and forces by B3LYP-D4 in C-PCM water in PySCF (13 atoms): 83 s on 8 vCPUs (AMD EPYC).", "vibrations by B3LYP-D4 in C-PCM water, in PySCF, 6 runs (3 to 13 atoms): 5 to 228 s each on 4 vCPUs (AMD EPYC, Intel Xeon).", "def2-TZVPD single points in PySCF, in four functionals in SMD water, and in ωB97M-V also in C-PCM and a vacuum, 10 runs (3 to 16 atoms): 11 to 550 s each on 4 vCPUs (AMD EPYC, Intel Xeon).", "a search of outer waters by a learned potential (OrbMol-v2, with a cheap continuum), 9 runs (42 to 49 atoms): 415 to 1,134 s each on 32 vCPUs (AMD EPYC, Intel Xeon).", "relaxation with outer waters by B3LYP-D4 in C-PCM water, in PySCF, 9 runs (42 to 49 atoms): 387 to 2,362 s each on 16 vCPUs (AMD EPYC, Intel Xeon).", "def2-TZVPD single points in PySCF, in three functionals in SMD water, 9 runs (42 to 49 atoms): 539 to 1,198 s each on 16 vCPUs (AMD EPYC).", "vibrations with outer waters by B3LYP-D4 in C-PCM water, in PySCF, 9 runs (42 to 49 atoms): 1,102 to 1,401 s each on 32 vCPUs (AMD EPYC, Intel Xeon).", "a search by a learned potential (OrbMol-v2, with a cheap continuum), with single points by B3LYP-D4 in C-PCM water in PySCF (13 atoms): 131 s on 16 vCPUs (Intel Xeon).", "relaxation of the likeliest forms by B3LYP-D4 in C-PCM water, in PySCF, 3 runs (13 to 16 atoms): 82 to 434 s each on 8 vCPUs (AMD EPYC).", "a search by a learned potential (OrbMol-v2, with a cheap continuum), with single points and forces by B3LYP-D4 in C-PCM water in PySCF, 2 runs (13 to 16 atoms): 192 to 217 s each on 16 vCPUs (AMD EPYC).", "vibrations by B3LYP-D4 in C-PCM water, in PySCF, 2 runs (13 atoms): 178 to 189 s each on 16 vCPUs (AMD EPYC, Intel Xeon)."]}